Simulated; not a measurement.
{"formula": "C9H13N4NdO9", "space_group": "P-1", "property": "band gap", "method": {"name": "HSE06, without phonons or spin–orbit coupling", "program": "our DFT code", "known_error": "In our tests on six semiconductors with 4f electrons in the core, HSE06's gap was narrower than the measured one, mostly an edge of absorption, by 0.35 eV on average and by up to 0.6."}, "notes": ["Real 4f levels can lie within the gap, and absorb light below it.", "Coordinates of k are in the reciprocal axes of the conventional cell.", "The remaining notes are on the crystal's structure and ground state.", "Nd is calculated as trivalent, with its 4f electrons held in the core, so their moment and levels are left out. Its PAW file is pslibrary's, regenerated with an added f projector that was set by agreement with VASP."], "structure": {"cell": {"a": 7.811, "b": 9.681, "c": 10.36, "alpha": 117.75, "beta": 106.97, "gamma": 94.97}, "sites": [["Nd", "2i", 0.2159, 0.2064, 0.3091], ["C", "2i", 0.0095, 0.5843, 0.2731], ["C", "2i", 0.0179, 0.1968, 0.9519], ["C", "2i", 0.0516, 0.7011, 0.2365], ["C", "2i", 0.0616, 0.3144, 0.9036], ["C", "2i", 0.1365, 0.5963, 0.4189], ["C", "2i", 0.1484, 0.5448, 0.8265], ["C", "2i", 0.2192, 0.4432, 0.0028], ["C", "2i", 0.265, 0.558, 0.9646], ["C", "2i", 0.4306, 0.6917, 0.0719], ["O", "2i", 0.0767, 0.1197, 0.4517], ["O", "2i", 0.1342, 0.9125, 0.1294], ["O", "2i", 0.1258, 0.8732, 0.8256], ["O", "2i", 0.1365, 0.2145, 0.0743], ["O", "2i", 0.1559, 0.4688, 0.4188], ["O", "2i", 0.2185, 0.7379, 0.5367], ["O", "2i", 0.4504, 0.3894, 0.5815], ["O", "2i", 0.4498, 0.0851, 0.4129], ["O", "2i", 0.4985, 0.2722, 0.2571], ["N", "2i", 0.3309, 0.1453, 0.7233], ["N", "2i", 0.3434, 0.1061, 0.8301], ["N", "2i", 0.4723, 0.2721, 0.7811], ["N", "2i", 0.4912, 0.2058, 0.9604], ["H", "2i", 0.0367, 0.8491, 0.538], ["H", "2i", 0.1491, 0.1194, 0.5471], ["H", "2i", 0.1733, 0.8025, 0.3153], ["H", "2i", 0.1769, 0.6354, 0.7967], ["H", "2i", 0.1565, 0.9092, 0.9362], ["H", "2i", 0.2068, 0.957, 0.8227], ["H", "2i", 0.3061, 0.4529, 0.1109], ["H", "2i", 0.3827, 0.7343, 0.6793], ["H", "2i", 0.4491, 0.5028, 0.6367], ["H", "2i", 0.4412, 0.9711, 0.3552], ["H", "2i", 0.4219, 0.8594, 0.5577], ["H", "2i", 0.4657, 0.3509, 0.6569], ["H", "2i", 0.4972, 0.2383, 0.1505]], "relaxed_in": "r²SCAN+rVV10", "starting_structure": "a measured one from the Crystallography Open Database"}, "values": {"band_gap_eV": 3.99, "gap_type": "indirect", "valence_top_at": "zone-boundary point k = (0, 0, 0.5)", "conduction_bottom_at": "zone-boundary point k = (0.5, 0, 0)", "least_direct_gap_eV": 4.1, "least_direct_gap_at": "zone-boundary point k = (0, 0, 0.5)"}, "ground_state": {"method": "r²SCAN+rVV10", "program": "our DFT code", "energy_above_hull_meV_per_atom": 156, "band_gap_eV": 3.25, "magnetic_order_without_4f_moments": "none"}, "notes_on_the_results": {"notes": ["The remaining notes are on the crystal's structure and ground state.", "Its volume ends 5% smaller than in the measured structure from which it began. The calculation leaves out thermal and zero-point expansion."]}, "run_times": {"this_property": ["Our DFT code, HSE06 single point with band energies (72 atoms, 12 k-points, bands at 6 k-points): 6.0 min on 32 vCPUs (AMD EPYC)."]}}